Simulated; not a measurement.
{"formula": "Pd2HfIn", "space_group": "Fm-3m", "property": "relaxed structure and ground state", "method": {"name": "vdW-DF-cx", "program": "VASP 6.6.1", "in_general": "The crystal is relaxed with density functional theory in VASP, a plane-wave PAW code, using vdW-DF-cx, a nonlocal van der Waals functional, with spin. DFT starts from a learned potential's guess (PET-MAD or PET-OMat) where that lies near the starting structure, and from the starting structure too where the guess goes far. A few collinear magnetic orders are tried wherever a moment survives, and the relaxation keeps the starting symmetry unless such an order lowers it. All this is at 0 K, for perfectly ordered crystals, without zero-point energy, spin–orbit coupling or a Hubbard U. VASP gives the energies, forces and stresses, and our own optimiser moves the atoms and the cell, with the stress corrected for the finite cutoff."}, "structure": {"cell": {"a": 6.51}, "sites": [["Pd", "8c", 0.25, 0.25, 0.25], ["Hf", "4a", 0, 0, 0], ["In", "4b", 0.5, 0.5, 0.5]], "relaxed_in": "vdW-DF-cx", "starting_structure": "a calculated one from the Materials Cloud three-dimensional crystals database, as copied in the data set Massive Atomic Diversity", "before_relaxation": {"space_group": "Fm-3m", "cell": {"a": 6.502}, "sites": [["Pd", "8c", 0.25, 0.25, 0.25], ["Hf", "4a", 0, 0, 0], ["In", "4b", 0.5, 0.5, 0.5]]}}, "values": {"volume_Å3_per_atom": 17.24, "density_g_per_cm3": 12.19, "formation_energy_eV_per_atom": -0.714, "band_gap_eV": 0.0, "magnetic_order": "none"}, "notes_on_the_results": {"notes": ["Relaxed Pd₂HfIn: space group Fm-3m, 4 atoms in the primitive cell, 17.24 Å³ per atom, 12.19 g/cm³", "Neighbours: Pd has 4 Hf at 2.82 Å, 4 In at 2.82 Å and 6 Pd at 3.25 Å. Hf has 8 Pd at 2.82 Å and 6 In at 3.25 Å. In has 8 Pd at 2.82 Å and 6 Hf at 3.25 Å.", "Formation energy: −0.714 eV per atom, from fcc Pd (space group Fm-3m), hcp Hf (space group P6_3/mmc) and tetragonal In (space group I4/mmm).", "Magnetism: no moments. No lower state came from starting with parallel spins.", "Band gap (vdW-DF-cx): none, so it is a metal. The density of states at the Fermi level, averaged over about 0.1 eV, is 0.58 per eV per atom."]}, "run_times": {"this_calculation": ["VASP, vdW-DF-cx single point, 3 runs (4 atoms, light settings): from 23 s (7×7×7 k-mesh) to 27 s (7×7×7 k-mesh, spin-polarised) on 16 vCPUs, summing to 75 s.", "The learned potential PET-OMat, finite-difference Hessian to precondition DFT's relaxation, 2 runs (4 atoms): 7 to 8 s each on 4 vCPUs (AMD EPYC).", "VASP, vdW-DF-cx relaxation, 2 runs (4 atoms, 3 steps): 58 s (7×7×7 k-mesh) and 2.2 min (12×12×12 k-mesh) on 16 vCPUs (Intel Xeon).", "VASP, vdW-DF-cx single point with band energies (4 atoms, 9×9×9 k-mesh, bands at 72 k-points): 49 s on 16 vCPUs (Intel Xeon).", "Together these used 84 vCPU-minutes."]}}